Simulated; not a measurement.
{"fragment": "cyclo[C(CCH)CCHCHCHCH]", "formula": "C8H5", "face": "Mo(110)", "about": "Part of a network of reactions for the thermal atomic layer deposition of Mo on itself. The slab was cut from the crystal at rev-vdW-DF2's lattice (a = 3.149 Å), and is 6.7 Å thick, with its lowest 50% of atoms held. In rev-vdW-DF2's tests of this slab with Cl, CO and an adatom, a finer k-mesh than the energies' moved an energy of adsorption by up to 0.03 eV (1.5%), a wider cell (where the site was the same) by 0.02 eV (0.8%), and more held layers by 0.02 eV (0.9%), where the percentages are of those energies' mean size. ", "method": "Plane-wave PAW DFT. rev-vdW-DF2 made the structures and vibrations, from starts that learned potentials proposed, and r²SCAN+rVV10, optB88-vdW and RPBE are single points on those structures. optB88-vdW is close kin to rev-vdW-DF2, so their agreement shows little, and RPBE has no dispersion, so it binds large fragments too weakly. A star marks what is adsorbed. Each fragment is alone in its cell on a clean face, where a film that grows is crowded and rough. Energies are electronic, with no zero-point energy unless they say so. The slab is Mo64, with its lowest 32 atoms held, in a cell of 1.12 nm² by 22.5 Å, with a dipole correction. Its k-mesh is 2×2 shifted for structures and 3×3 for energies, which are extrapolated from a Gaussian smearing of 0.2 eV. Each energy had a search for lower electronic states. rev-vdW-DF2's also tested for a magnet, and the other methods have spin only where it found one. Free molecules and solids were relaxed in rev-vdW-DF2 too, in cells and meshes of their own, and each method has one cutoff for them and the slab. Atoms count as bonded within 1.22 times the sum of their covalent radii plus 0.1 Å, and hollows of different stacking aren't told apart. Wavenumbers are with the slab held still, so by the reduced mass the stretch of a bond to one of its atoms is too low, by up to about half where that atom is much the lighter.", "search": "The learned potential PET-MAD relaxed 64 starts, which were made by docking it at random sites. It then tried 32 changes to the lowest. Another learned potential relaxed 96 more starts. DFT relaxed 5 of the proposed structures.", "known_errors": ["Against 9 binding energies of H, O and small molecules on Ru, Rh and Ir, derived from measurements, the mean absolute error was 0.33 eV (29% of the mean size) in rev-vdW-DF2, 0.49 (43%) in r²SCAN+rVV10, 0.33 (29%) in optB88-vdW and 0.29 (25%) in RPBE. In rev-vdW-DF2, all of them were too strong. RPBE's error is mostly that of NH₃ and two alkanes, which it binds too weakly or not at all. In rev-vdW-DF2, 7 differences between them of over 0.2 eV (0.61 on average) were 25% off, and 100% had the right sign. So rev-vdW-DF2 missed our pass mark (0.2 eV and 25%, with differences under 50% off and 85% right in sign). Trends between faces are barely tested. No measured case had a halogen, a precursor or a large ligand, or was on Mo or a compound.", "A random 75 early fragments were searched again, about three times as hard and from another seed. In rev-vdW-DF2 that found a state over 0.1 eV lower (3% of a mean formation energy) in 6 of them, by at most 0.8 eV. The larger ones among them had had about 50 to 65 starts on PET-MAD, where later ones have 112."], "first_starts_that_became_something_else_on_PET-MAD": {"cyclo[C(CCH)CCHCHCCH]* + H*": 2}, "formation_energy_eV": {"reaction": "8 CH4(g) → cyclo[C(CCH)CCHCHCHCH]* + 13.5 H2(g)", "rev-vdW-DF2": 6.23, "r²SCAN+rVV10": 7.16, "optB88-vdW": 6.45, "RPBE": 9.04, "range": "2.81 eV, 39% of their mean size (0.93 eV without RPBE)", "signs": "agree"}, "in_rev-vdW-DF2": {"bonded": "C to 3 Mo (×3); C to 1 Mo (×5)", "bonds_to_the_slab_Å": {"C1–Mo(s)": [2.21, 2.32, 2.34], "C3–Mo(s)": [2.12, 2.24, 2.35], "C4–Mo(s)": [2.14], "C5–Mo(s)": [2.24, 2.41, 2.47], "C6–Mo(s)": [2.18], "C8–Mo(s)": [2.54], "C10–Mo(s)": [2.32], "C12–Mo(s)": [2.59]}, "own_bonds_Å": {"C1–C3": 1.42, "C3–C4": 1.48, "C4–C5": 1.49, "C5–C6": 1.47, "C6–C8": 1.45, "C8–C10": 1.45, "C4–C12": 1.46, "C10–C12": 1.43}, "bader_charge_e": -2.14, "bader_charges_e": {"C1": -0.54, "C3": -0.58, "C4": -0.1, "C5": -0.46, "C6": -0.19, "C8": -0.19, "C10": -0.17, "C12": -0.14}, "work_function_eV": {"clean": 4.84, "with_it": 4.31}, "d_band_centre_of_the_bonded_atoms_when_clean_eV": -0.21, "largest_move_of_a_slab_atom_Å": 0.21, "wavenumbers_cm-1": "121 169 205 230 261 305 373 428 464 468 476 542 557 579 627 669 681 727 767 817 842 884 917 978 1004 1012 1075 1107 1184 1259 1295 1348 1363 1385 2960 2973 3022 3059 3063", "poses_and_their_eV_above_it_on_the_structures_mesh": [["C to 3 Mo (×3); C to 1 Mo (×5)", 0.0], ["C to 3 Mo (×3); C to 1 Mo (×3); C to 2 Mo (×2)", 0.25], ["C to 3 Mo (×2); C to 1 Mo (×3); C to 2 Mo (×3)", 0.31], ["C to 3 Mo (×2); C to 1 Mo (×4); C to 2 Mo (×2)", 0.33], ["C to 3 Mo (×3); C to 1 Mo (×4); C to 2 Mo", 0.41]], "structure_Å": "C1 0.00 0.00 1.63; H2 -0.37 0.21 2.65; C3 1.10 -0.87 1.47; C4 2.11 -1.78 2.06; C5 1.95 -3.23 1.74; C6 3.07 -4.08 2.18; H7 2.88 -5.06 2.60; C8 4.41 -3.53 2.22; H9 5.22 -4.18 2.59; C10 4.60 -2.10 2.37; H11 5.49 -1.73 2.89; C12 3.45 -1.26 2.28; H13 3.54 -0.21 2.58; Mo(s) -0.43 -1.61 0.02; Mo(s) -1.28 0.96 0.11; Mo(s) 1.43 0.97 0.06; Mo(s) 2.38 -1.59 -0.06; Mo(s) 0.60 -4.11 0.19; Mo(s) 3.33 -4.20 0.02; Mo(s) 5.07 -1.62 0.14"}, "run_times": ["a search for a fragment's poses with the learned potential PET-MAD (77 atoms): 180 s on 16 vCPUs (AMD EPYC).", "relaxations with a learned potential, and not DFT (77 atoms): 25 s on one shared H100.", "rev-vdW-DF2 relaxation of a slab, 6 runs (64 to 77 atoms): 29 to 146 s each on 16 vCPUs (AMD EPYC).", "rev-vdW-DF2 single point on a slab, with a search for lower electronic states, 3 runs (64 to 77 atoms): 19 to 252 s each on 16 vCPUs (AMD EPYC).", "r²SCAN+rVV10 single point on a slab, with a search for lower electronic states, 2 runs (64 to 77 atoms): 123 to 161 s each on 16 vCPUs (AMD EPYC).", "optB88-vdW single point on a slab, with a search for lower electronic states, 2 runs (64 to 77 atoms): 37 to 48 s each on 16 vCPUs (AMD EPYC).", "RPBE single point on a slab, with a search for lower electronic states, 2 runs (64 to 77 atoms): 32 to 33 s each on 16 vCPUs (AMD EPYC).", "rev-vdW-DF2 force constants of an adsorbate by finite differences in the DFT code, 3 runs (77 atoms): 362 to 412 s each on 16 vCPUs (AMD EPYC)."]}